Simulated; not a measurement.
{"series": "Responses to fields and strains: Fluorite oxides with 4 Nd on cation sites and 2 anion vacancies, in a cell of 32 formula units, stress-free", "what_changes": "the host", "about": "These values are gathered from the members' own records, and the series may have further members that aren't given here. A pair of members is compared in the methods that have both. The methods disagree on it if two put it in opposite orders, each by more than any stated margin, and it's otherwise too close to tell if one is within that margin. Signs are counted likewise. A percentage is null where the mean size is within the margin. Agreement between methods doesn't show that they're right.", "quantities": [{"quantity": "the polar phase's mean static permittivity", "methods_and_checks": ["DFT, for one domain at 0 K, from structures that the learned potential PET-MAD proposed. Each functional has its own relaxations. Against measurements, the static permittivity of stress-free cells in r²SCAN+rVV10 had errors of −31 to +145% (8 values) in HfO2 and its alloys and −11 to +27% (6 values) in ZrO2 and its alloys."], "members": [{"member": "Hf0.5Zr0.5O2", "r²SCAN+rVV10": 24.6, "r²SCAN": 25.2, "PBEsol": 26.2, "LDA": 24.8, "HSE06": 24.6}, {"member": "HfO2", "note": "In every method the polar cell lies 34 to 37% of the way from the pure phase to the tetragonal phase, so its piezoelectric constants can be far from an undistorted one's.", "r²SCAN+rVV10": 24.0, "r²SCAN": 25.0, "PBEsol": 25.6, "LDA": 24.2, "HSE06": 24.2}, {"member": "ZrO2", "note": "In every method the polar cell lies 42% of the way from the pure phase to the tetragonal phase, so its piezoelectric constants can be far from an undistorted one's.", "r²SCAN+rVV10": 30.4, "r²SCAN": 31.0, "PBEsol": 32.6, "HSE06": 29.6}], "agreement": {"margin": 0.3, "all methods": {"on_each_member's_sign": {"agree": 3, "disagree": 0}, "on_each_pair's_order": {"agree": 2, "disagree": 0, "too_close_to_tell": 1}}, "r²SCAN against r²SCAN+rVV10": {"on_each_member's_sign": {"agree": 3, "disagree": 0}, "on_each_pair's_order": {"agree": 2, "disagree": 0, "too_close_to_tell": 1}, "mean_difference": 0.733, "mean_absolute_difference_as_percent_of_the_mean_size": 2.8, "mean_absolute_difference_in_changes_between_members_as_percent_of_their_mean_size": 6.3}, "PBEsol against r²SCAN+rVV10": {"on_each_member's_sign": {"agree": 3, "disagree": 0}, "on_each_pair's_order": {"agree": 3, "disagree": 0}, "mean_difference": 1.8, "mean_absolute_difference_as_percent_of_the_mean_size": 6.8, "mean_absolute_difference_in_changes_between_members_as_percent_of_their_mean_size": 9.4}, "HSE06 against r²SCAN+rVV10": {"on_each_member's_sign": {"agree": 3, "disagree": 0}, "on_each_pair's_order": {"agree": 3, "disagree": 0}, "mean_difference": -0.2, "mean_absolute_difference_as_percent_of_the_mean_size": 1.3, "mean_absolute_difference_in_changes_between_members_as_percent_of_their_mean_size": 15.6}, "LDA against r²SCAN+rVV10": {"on_each_member's_sign": {"agree": 2, "disagree": 0}, "on_each_pair's_order": {"agree": 1, "disagree": 0}, "mean_difference": 0.2, "mean_absolute_difference_as_percent_of_the_mean_size": 0.8, "mean_absolute_difference_in_changes_between_members_as_percent_of_their_mean_size": 0.0}}}, {"quantity": "the polar phase's e33, in C/m²", "methods_and_checks": ["DFT, for one domain at 0 K, from structures that the learned potential PET-MAD proposed. Each functional has its own relaxations. Signs are for an axis along the polarisation, as counted from the fluorite structure. This quantity wasn't checked against measurements in HfO2 or ZrO2."], "members": [{"member": "Hf0.5Zr0.5O2", "r²SCAN": -0.87, "PBEsol": -0.9, "LDA": -1.19, "HSE06": -0.82}, {"member": "HfO2", "note": "In every method the polar cell lies 34 to 37% of the way from the pure phase to the tetragonal phase, so its piezoelectric constants can be far from an undistorted one's.", "r²SCAN": -0.45, "PBEsol": -0.28, "LDA": -0.31, "HSE06": -0.43}, {"member": "ZrO2", "note": "In every method the polar cell lies 42% of the way from the pure phase to the tetragonal phase, so its piezoelectric constants can be far from an undistorted one's.", "r²SCAN": -0.01, "PBEsol": 0.2, "HSE06": -0.04}]}, {"quantity": "the polar phase's d33 with its plane clamped, in pm/V", "methods_and_checks": ["DFT, for one domain at 0 K, from structures that the learned potential PET-MAD proposed. Each functional has its own relaxations. Signs are for an axis along the polarisation, as counted from the fluorite structure. This quantity wasn't checked against measurements in HfO2 or ZrO2."], "members": [{"member": "Hf0.5Zr0.5O2", "r²SCAN": -2.25, "PBEsol": -2.36, "LDA": -3.17, "HSE06": -2.07}, {"member": "HfO2", "note": "In every method the polar cell lies 34 to 37% of the way from the pure phase to the tetragonal phase, so its piezoelectric constants can be far from an undistorted one's.", "r²SCAN": -1.13, "PBEsol": -0.72, "LDA": -0.77, "HSE06": -1.1}, {"member": "ZrO2", "note": "In every method the polar cell lies 42% of the way from the pure phase to the tetragonal phase, so its piezoelectric constants can be far from an undistorted one's.", "PBEsol": 0.53, "HSE06": -0.1}]}, {"quantity": "the tetragonal phase's mean static permittivity", "methods_and_checks": ["DFT, for one domain at 0 K, from structures that the learned potential PET-MAD proposed. Each functional has its own relaxations. Against measurements, the static permittivity of stress-free cells in r²SCAN+rVV10 had errors of −31 to +145% (8 values) in HfO2 and its alloys and −11 to +27% (6 values) in ZrO2 and its alloys."], "members": [{"member": "Hf0.5Zr0.5O2", "note": "In r²SCAN+rVV10, r²SCAN and PBEsol the tetragonal cell has distorted with the cell's own period, and only 67 to 76% of the Hf and Zr that could have eight bonds keep them. That can halve its permittivity.", "r²SCAN+rVV10": 36.1, "r²SCAN": 45.8, "PBEsol": 38.4, "LDA": 33.6, "HSE06": 42.3}, {"member": "HfO2", "note": "In r²SCAN+rVV10 and PBEsol the tetragonal cell has distorted with the cell's own period, and only 62 to 67% of the Hf and Zr that could have eight bonds keep them. That can halve its permittivity. In r²SCAN+rVV10 the tetragonal cell would deform if it were wholly free, so its permittivity is only that of a held cell. The other methods weren't tested for that. The tetragonal phase's ions don't respond linearly to fields of ±1 MV/cm in r²SCAN+rVV10, so its linear values may hold only for much smaller ones.", "LDA": 35.6}, {"member": "ZrO2", "r²SCAN+rVV10": 34.7, "r²SCAN": 39.1, "PBEsol": 36.6, "LDA": 31.7, "HSE06": 38.7}]}, {"quantity": "the monoclinic phase's mean static permittivity", "methods_and_checks": ["DFT, for one domain at 0 K, from structures that the learned potential PET-MAD proposed. Each functional has its own relaxations. Against measurements, the static permittivity of stress-free cells in r²SCAN+rVV10 had errors of −31 to +145% (8 values) in HfO2 and its alloys and −11 to +27% (6 values) in ZrO2 and its alloys."], "members": [{"member": "Hf0.5Zr0.5O2", "r²SCAN+rVV10": 18.9, "r²SCAN": 19.4, "PBEsol": 19.8, "LDA": 18.6, "HSE06": 18.7}, {"member": "HfO2", "r²SCAN+rVV10": 17.8, "r²SCAN": 18.3, "PBEsol": 18.7, "LDA": 17.7, "HSE06": 17.6}, {"member": "ZrO2", "r²SCAN+rVV10": 20.2, "r²SCAN": 20.7, "PBEsol": 21.0, "LDA": 19.6, "HSE06": 20.0}], "agreement": {"margin": 0.2, "all methods": {"on_each_member's_sign": {"agree": 3, "disagree": 0}, "on_each_pair's_order": {"agree": 3, "disagree": 0}}, "r²SCAN against r²SCAN+rVV10": {"on_each_member's_sign": {"agree": 3, "disagree": 0}, "on_each_pair's_order": {"agree": 3, "disagree": 0}, "mean_difference": 0.5, "mean_absolute_difference_as_percent_of_the_mean_size": 2.6, "mean_absolute_difference_in_changes_between_members_as_percent_of_their_mean_size": 0.0}, "PBEsol against r²SCAN+rVV10": {"on_each_member's_sign": {"agree": 3, "disagree": 0}, "on_each_pair's_order": {"agree": 3, "disagree": 0}, "mean_difference": 0.867, "mean_absolute_difference_as_percent_of_the_mean_size": 4.6, "mean_absolute_difference_in_changes_between_members_as_percent_of_their_mean_size": 4.2}, "LDA against r²SCAN+rVV10": {"on_each_member's_sign": {"agree": 3, "disagree": 0}, "on_each_pair's_order": {"agree": 3, "disagree": 0}, "mean_difference": -0.333, "mean_absolute_difference_as_percent_of_the_mean_size": 1.8, "mean_absolute_difference_in_changes_between_members_as_percent_of_their_mean_size": 20.8}, "HSE06 against r²SCAN+rVV10": {"on_each_member's_sign": {"agree": 3, "disagree": 0}, "on_each_pair's_order": {"agree": 3, "disagree": 0}, "mean_difference": -0.2, "mean_absolute_difference_as_percent_of_the_mean_size": 1.1, "mean_absolute_difference_in_changes_between_members_as_percent_of_their_mean_size": 0.0}}}]}